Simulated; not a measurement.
{"formula": "La2SiO5", "space_group": "P2_1/c", "property": "electronic permittivity and Born charges", "method": {"name": "HSE06 perturbation theory, with the ions held, on the structure from r²SCAN", "program": "dft", "known_error": "In our tests of HSE06 on 19 crystals without moments, the electronic permittivity was typically 2% from the measured one, and at worst 35% too low."}, "notes": ["The indices and the reflectance, at normal incidence, hold well below the gap and above the vibrations, and the polarisability is by Clausius and Mossotti's relation. A single permittivity is a mean over directions, and the single index and the reflectance follow from the mean electronic permittivity. The principal indices are listed lowest first, and the birefringence is their spread.", "Tensors have x along a and y in the plane of a and b, and a Born tensor is that of the atom at its site's listed position, with a row for each direction of the field. An element's sites are numbered in the structure's order.", "The structure's stability wasn't tested in HSE06.", "The remaining notes are on the crystal's structure and ground state.", "A crystal with this formula and space group has been made, but this one began from another, predicted structure, and needn't have the same arrangement of atoms.", "The gap in r²SCAN is typically 20 to 30% too narrow, by our tests."], "values": {"electronic_permittivity": 3.42, "refractive_index": 1.85, "principal_refractive_indices": [1.83, 1.851, 1.863], "birefringence": 0.033, "reflectance_below_the_gap": 0.089, "electronic_polarisability_Å3_per_formula_unit": 12.6, "electronic_permittivity_tensor": [[3.41, 0, 0.03], [0, 3.47, 0], [0.03, 0, 3.37]], "born_charges_e": [{"site": "La1", "mean": 3.93, "tensor": [[4.04, -0.09, 0.05], [-0.09, 4.03, 0.23], [0.05, 0.15, 3.74]]}, {"site": "La2", "mean": 4.05, "tensor": [[4.04, 0.01, -0.02], [0.04, 3.96, -0.54], [-0.11, -0.42, 4.15]]}, {"site": "Si", "mean": 3.16, "tensor": [[3.07, -0.03, 0.16], [-0.05, 3.46, -0.44], [0.4, -0.28, 2.96]]}, {"site": "O1", "mean": -2.19, "tensor": [[-2.31, -0.23, 0.24], [-0.18, -2.09, -0.06], [0.2, 0.03, -2.17]]}, {"site": "O2", "mean": -2.2, "tensor": [[-2.04, 0.27, 0.08], [0.24, -2.78, 0.19], [0.07, 0.07, -1.79]]}, {"site": "O3", "mean": -2.53, "tensor": [[-2.45, -0.05, -0.1], [-0.06, -2.79, -0.11], [-0.1, -0.17, -2.37]]}, {"site": "O4", "mean": -2.15, "tensor": [[-2.09, 0.06, -0.09], [0.1, -1.76, 0.45], [-0.19, 0.35, -2.61]]}, {"site": "O5", "mean": -2.07, "tensor": [[-2.25, -0.06, -0.32], [-0.08, -2.02, -0.3], [-0.32, -0.19, -1.92]]}]}, "measured": ["Measured: refractive index 1.855 (at 589 nm, middle principal value)."], "structure": {"cell": {"a": 4.28, "b": 10.501, "c": 10.494, "beta": 90.72}, "sites": [["La", "4e", 0.2398, 0.0626, 0.139], ["La", "4e", 0.2447, 0.7081, 0.0787], ["Si", "4e", 0.3325, 0.1359, 0.7004], ["O", "4e", 0.2322, 0.2476, 0.2987], ["O", "4e", 0.2336, 0.5137, 0.2216], ["O", "4e", 0.2471, 0.5973, 0.4821], ["O", "4e", 0.2617, 0.1863, 0.5557], ["O", "4e", 0.2928, 0.6339, 0.7675]], "relaxed_in": "r²SCAN", "starting_structure": "a calculated one from the Alexandria database"}, "ground_state": {"method": "r²SCAN", "program": "dft", "energy_above_hull_meV_per_atom": 66, "magnetic_order": "none"}, "notes_on_the_results": {"notes": ["The remaining notes are on the crystal's structure and ground state.", "The crystal lies 66 meV per atom above another structure of this formula, one from the Materials Project in space group P2_1/c too but with its atoms arranged differently."]}, "run_times": {"this_property": ["HSE06 single point (32 atoms, 6 k-points): 21 s on 16 vCPUs (AMD EPYC).", "HSE06 DFPT permittivity and Born charges with their ground state (32 atoms, 6 k-points): 9.8 min on 16 vCPUs (AMD EPYC).", "Together these used 2.7 vCPU-hours."]}}